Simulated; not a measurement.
{"formula": "Ge3F8", "space_group": "P2_1/c", "property": "shifts of the vibrations at Γ with pressure", "method": {"name": "harmonic modes at Γ, from force constants by displacements in r²SCAN+rVV10, in cells with 2% less and more volume, with the shape and atoms relaxed", "program": "The DFT code, with our own scripts for the modes and their slopes", "known_error": "In our tests on 14 insulators without moments, half of 62 measured slopes, all under 10 cm⁻¹ per GPa, were met within 0.4, and nine in ten within 1.1."}, "notes": ["A Grüneisen parameter is −d ln ν/d ln V, and a slope is that times the frequency over the bulk modulus, both at zero pressure and 0 K.", "Under 50 cm⁻¹ neither a Grüneisen parameter nor a slope counts as a value, since a small error in the forces can change them much.", "In our tests, two codes' Grüneisen parameters differed by up to 0.15 for lines above 170 cm⁻¹, and mostly by up to 0.4 for those from 90 to 150, and none under 90 was compared. For a line near 90 cm⁻¹ that pressure softens fast, they were −5.9 and −4.4.", "Polar modes are taken at their transverse frequencies.", "The cell's angles change too, so the axes' changes needn't add up to the volume's.", "The remaining notes are on the crystal's structure and ground state.", "The gap of a halide in r²SCAN+rVV10 is typically 25 to 35% too narrow, by our tests."], "structure": {"cell": {"a": 4.86, "b": 5.038, "c": 12.606, "beta": 111.89}, "sites": [["Ge", "2a", 0, 0, 0], ["Ge", "4e", 0.3748, 0.0926, 0.3317], ["F", "4e", 0.0159, 0.5602, 0.3623], ["F", "4e", 0.219, 0.6952, 0.0584], ["F", "4e", 0.3317, 0.1867, 0.0375], ["F", "4e", 0.4127, 0.0799, 0.752]], "relaxed_in": "r²SCAN+rVV10", "starting_structure": "a calculated one from the Materials Project"}, "values": {"highest_mode_slope_cm-1_per_GPa": 2.9, "highest_mode_gruneisen_parameter": 0.13, "least_gruneisen_parameter_of_modes_from_50_cm-1": -0.09, "modes": [{"frequency_cm-1": 48, "symmetry": "Au", "allowed_in": "infrared", "gruneisen_parameter": null, "slope_cm-1_per_GPa": null, "kinetic_energy_and_motion": "Ge 61%, F 39%"}, {"frequency_cm-1": 53, "symmetry": "Ag", "allowed_in": "Raman", "gruneisen_parameter": 1.5, "slope_cm-1_per_GPa": 2.7, "kinetic_energy_and_motion": "Ge 86%"}, {"frequency_cm-1": 59, "symmetry": "Bu", "allowed_in": "infrared", "gruneisen_parameter": 1.7, "slope_cm-1_per_GPa": 3.3, "kinetic_energy_and_motion": "F 52%, Ge 48%"}, {"frequency_cm-1": 69, "symmetry": "Bg", "allowed_in": "Raman", "gruneisen_parameter": 1.9, "slope_cm-1_per_GPa": 4.3, "kinetic_energy_and_motion": "Ge 63%, F 37%"}, {"frequency_cm-1": 79, "symmetry": "Bg", "allowed_in": "Raman", "gruneisen_parameter": 1.4, "slope_cm-1_per_GPa": 3.6, "kinetic_energy_and_motion": "F 95%"}, {"frequency_cm-1": 86, "symmetry": "Au", "allowed_in": "infrared", "gruneisen_parameter": 1.8, "slope_cm-1_per_GPa": 5.2, "kinetic_energy_and_motion": "Ge 66%, F 34%"}, {"frequency_cm-1": 97, "symmetry": "Ag", "allowed_in": "Raman", "gruneisen_parameter": 1.9, "slope_cm-1_per_GPa": 6.0, "kinetic_energy_and_motion": "F 76%, Ge 24%"}, {"frequency_cm-1": 99, "symmetry": "Bu", "allowed_in": "infrared", "gruneisen_parameter": 0.5, "slope_cm-1_per_GPa": 1.8, "kinetic_energy_and_motion": "F 51%, Ge 49%"}, {"frequency_cm-1": 102, "symmetry": "Au", "allowed_in": "infrared", "gruneisen_parameter": 1.6, "slope_cm-1_per_GPa": 5.3, "kinetic_energy_and_motion": "Ge 56%, F 44%"}, {"frequency_cm-1": 108, "symmetry": "Ag", "allowed_in": "Raman", "gruneisen_parameter": 1.4, "slope_cm-1_per_GPa": 5.0, "kinetic_energy_and_motion": "F 63%, Ge 37%"}, {"frequency_cm-1": 117, "symmetry": "Bg", "allowed_in": "Raman", "gruneisen_parameter": 1.8, "slope_cm-1_per_GPa": 7.1, "kinetic_energy_and_motion": "Ge 54%, F 46%"}, {"frequency_cm-1": 121, "symmetry": "Bu", "allowed_in": "infrared", "gruneisen_parameter": 1.1, "slope_cm-1_per_GPa": 4.5, "kinetic_energy_and_motion": "Ge 52%, F 48%"}, {"frequency_cm-1": 129, "symmetry": "Au", "allowed_in": "infrared", "gruneisen_parameter": 0.8, "slope_cm-1_per_GPa": 3.5, "kinetic_energy_and_motion": "F 63%, Ge 37%"}, {"frequency_cm-1": 135, "symmetry": "Ag", "allowed_in": "Raman", "gruneisen_parameter": 0.7, "slope_cm-1_per_GPa": 3.1, "kinetic_energy_and_motion": "F 71%, Ge 29%"}, {"frequency_cm-1": 136, "symmetry": "Bg", "allowed_in": "Raman", "gruneisen_parameter": 2.1, "slope_cm-1_per_GPa": 9.6, "kinetic_energy_and_motion": "F 88%"}, {"frequency_cm-1": 145, "symmetry": "Ag", "allowed_in": "Raman", "gruneisen_parameter": 2.0, "slope_cm-1_per_GPa": 9.6, "kinetic_energy_and_motion": "F 91%"}, {"frequency_cm-1": 163, "symmetry": "Bg", "allowed_in": "Raman", "gruneisen_parameter": 0.4, "slope_cm-1_per_GPa": 1.9, "kinetic_energy_and_motion": "Ge 56%, F 44%"}, {"frequency_cm-1": 166, "symmetry": "Bu", "allowed_in": "infrared", "gruneisen_parameter": 0.3, "slope_cm-1_per_GPa": 1.6, "kinetic_energy_and_motion": "Ge 68%, F 32%"}, {"frequency_cm-1": 167, "symmetry": "Au", "allowed_in": "infrared", "gruneisen_parameter": 0.4, "slope_cm-1_per_GPa": 2.2, "kinetic_energy_and_motion": "F 57%, Ge 43%"}, {"frequency_cm-1": 180, "symmetry": "Ag", "allowed_in": "Raman", "gruneisen_parameter": 0.63, "slope_cm-1_per_GPa": 3.8, "kinetic_energy_and_motion": "F 63%, Ge 37%"}, {"frequency_cm-1": 191, "symmetry": "Bu", "allowed_in": "infrared", "gruneisen_parameter": 0.76, "slope_cm-1_per_GPa": 4.8, "kinetic_energy_and_motion": "F 93%"}, {"frequency_cm-1": 194, "symmetry": "Au", "allowed_in": "infrared", "gruneisen_parameter": 0.32, "slope_cm-1_per_GPa": 2.1, "kinetic_energy_and_motion": "F 86%"}, {"frequency_cm-1": 197, "symmetry": "Bg", "allowed_in": "Raman", "gruneisen_parameter": 0.41, "slope_cm-1_per_GPa": 2.7, "kinetic_energy_and_motion": "F 56%, Ge 44%"}, {"frequency_cm-1": 204, "symmetry": "Au", "allowed_in": "infrared", "gruneisen_parameter": 0.78, "slope_cm-1_per_GPa": 5.3, "kinetic_energy_and_motion": "F 93%"}, {"frequency_cm-1": 209, "symmetry": "Ag", "allowed_in": "Raman", "gruneisen_parameter": 0.52, "slope_cm-1_per_GPa": 3.6, "kinetic_energy_and_motion": "F 93%"}, {"frequency_cm-1": 214, "symmetry": "Bu", "allowed_in": "infrared", "gruneisen_parameter": 0.63, "slope_cm-1_per_GPa": 4.5, "kinetic_energy_and_motion": "F 73%, Ge 27%"}, {"frequency_cm-1": 221, "symmetry": "Au", "allowed_in": "infrared", "gruneisen_parameter": 0.75, "slope_cm-1_per_GPa": 5.5, "kinetic_energy_and_motion": "F 95%"}, {"frequency_cm-1": 235, "symmetry": "Bu", "allowed_in": "infrared", "gruneisen_parameter": 0.5, "slope_cm-1_per_GPa": 3.9, "kinetic_energy_and_motion": "F 87%"}, {"frequency_cm-1": 248, "symmetry": "Bu", "allowed_in": "infrared", "gruneisen_parameter": 0.3, "slope_cm-1_per_GPa": 2.5, "kinetic_energy_and_motion": "F 89%"}, {"frequency_cm-1": 254, "symmetry": "Bg", "allowed_in": "Raman", "gruneisen_parameter": 0.54, "slope_cm-1_per_GPa": 4.5, "kinetic_energy_and_motion": "F 73%, Ge 27%"}, {"frequency_cm-1": 256, "symmetry": "Au", "allowed_in": "infrared", "gruneisen_parameter": 0.27, "slope_cm-1_per_GPa": 2.3, "kinetic_energy_and_motion": "F 79%, Ge 21%"}, {"frequency_cm-1": 272, "symmetry": "Ag", "allowed_in": "Raman", "gruneisen_parameter": 0.01, "slope_cm-1_per_GPa": 0.1, "kinetic_energy_and_motion": "F 72%, Ge 28%; stretches Ge–F"}, {"frequency_cm-1": 279, "symmetry": "Au", "allowed_in": "infrared", "gruneisen_parameter": -0.03, "slope_cm-1_per_GPa": -0.3, "kinetic_energy_and_motion": "F 67%, Ge 33%; stretches Ge–F"}, {"frequency_cm-1": 284, "symmetry": "Bg", "allowed_in": "Raman", "gruneisen_parameter": 0.4, "slope_cm-1_per_GPa": 3.8, "kinetic_energy_and_motion": "F 94%"}, {"frequency_cm-1": 290, "symmetry": "Ag", "allowed_in": "Raman", "gruneisen_parameter": 0.28, "slope_cm-1_per_GPa": 2.7, "kinetic_energy_and_motion": "F 72%, Ge 28%"}, {"frequency_cm-1": 307, "symmetry": "Ag", "allowed_in": "Raman", "gruneisen_parameter": 1.04, "slope_cm-1_per_GPa": 10.6, "kinetic_energy_and_motion": "F 93%; stretches Ge–F"}, {"frequency_cm-1": 308, "symmetry": "Au", "allowed_in": "infrared", "gruneisen_parameter": 0.91, "slope_cm-1_per_GPa": 9.3, "kinetic_energy_and_motion": "F 79%, Ge 21%; stretches Ge–F"}, {"frequency_cm-1": 309, "symmetry": "Bu", "allowed_in": "infrared", "gruneisen_parameter": 0.35, "slope_cm-1_per_GPa": 3.6, "kinetic_energy_and_motion": "F 75%, Ge 25%"}, {"frequency_cm-1": 316, "symmetry": "Bg", "allowed_in": "Raman", "gruneisen_parameter": 0.52, "slope_cm-1_per_GPa": 5.5, "kinetic_energy_and_motion": "F 89%"}, {"frequency_cm-1": 324, "symmetry": "Bu", "allowed_in": "infrared", "gruneisen_parameter": 0.23, "slope_cm-1_per_GPa": 2.5, "kinetic_energy_and_motion": "F 74%, Ge 26%"}, {"frequency_cm-1": 330, "symmetry": "Au", "allowed_in": "infrared", "gruneisen_parameter": 0.26, "slope_cm-1_per_GPa": 2.9, "kinetic_energy_and_motion": "F 62%, Ge 38%"}, {"frequency_cm-1": 337, "symmetry": "Bu", "allowed_in": "infrared", "gruneisen_parameter": 0.3, "slope_cm-1_per_GPa": 3.4, "kinetic_energy_and_motion": "F 71%, Ge 29%"}, {"frequency_cm-1": 343, "symmetry": "Ag", "allowed_in": "Raman", "gruneisen_parameter": 0.31, "slope_cm-1_per_GPa": 3.5, "kinetic_energy_and_motion": "F 96%"}, {"frequency_cm-1": 345, "symmetry": "Bg", "allowed_in": "Raman", "gruneisen_parameter": 0.32, "slope_cm-1_per_GPa": 3.6, "kinetic_energy_and_motion": "F 100%"}, {"frequency_cm-1": 352, "symmetry": "Au", "allowed_in": "infrared", "gruneisen_parameter": 0.0, "slope_cm-1_per_GPa": 0.1, "kinetic_energy_and_motion": "F 55%, Ge 45%"}, {"frequency_cm-1": 353, "symmetry": "Bu", "allowed_in": "infrared", "gruneisen_parameter": -0.09, "slope_cm-1_per_GPa": -1.0, "kinetic_energy_and_motion": "F 52%, Ge 48%"}, {"frequency_cm-1": 355, "symmetry": "Ag", "allowed_in": "Raman", "gruneisen_parameter": 0.33, "slope_cm-1_per_GPa": 3.9, "kinetic_energy_and_motion": "F 98%"}, {"frequency_cm-1": 359, "symmetry": "Bg", "allowed_in": "Raman", "gruneisen_parameter": 0.37, "slope_cm-1_per_GPa": 4.4, "kinetic_energy_and_motion": "F 94%"}, {"frequency_cm-1": 370, "symmetry": "Au", "allowed_in": "infrared", "gruneisen_parameter": 0.2, "slope_cm-1_per_GPa": 2.4, "kinetic_energy_and_motion": "F 80%, Ge 20%"}, {"frequency_cm-1": 417, "symmetry": "Ag", "allowed_in": "Raman", "gruneisen_parameter": 0.67, "slope_cm-1_per_GPa": 9.3, "kinetic_energy_and_motion": "F 100%; stretches Ge–F"}, {"frequency_cm-1": 431, "symmetry": "Bg", "allowed_in": "Raman", "gruneisen_parameter": 0.54, "slope_cm-1_per_GPa": 7.7, "kinetic_energy_and_motion": "F 95%; stretches Ge–F"}, {"frequency_cm-1": 434, "symmetry": "Bu", "allowed_in": "infrared", "gruneisen_parameter": 0.59, "slope_cm-1_per_GPa": 8.5, "kinetic_energy_and_motion": "F 89%; stretches Ge–F"}, {"frequency_cm-1": 450, "symmetry": "Bg", "allowed_in": "Raman", "gruneisen_parameter": 0.21, "slope_cm-1_per_GPa": 3.1, "kinetic_energy_and_motion": "F 98%; stretches Ge–F"}, {"frequency_cm-1": 478, "symmetry": "Ag", "allowed_in": "Raman", "gruneisen_parameter": 0.03, "slope_cm-1_per_GPa": 0.5, "kinetic_energy_and_motion": "F 99%; stretches Ge–F"}, {"frequency_cm-1": 500, "symmetry": "Au", "allowed_in": "infrared", "gruneisen_parameter": 0.72, "slope_cm-1_per_GPa": 12.0, "kinetic_energy_and_motion": "F 86%; stretches Ge–F"}, {"frequency_cm-1": 515, "symmetry": "Bu", "allowed_in": "infrared", "gruneisen_parameter": 0.59, "slope_cm-1_per_GPa": 10.1, "kinetic_energy_and_motion": "F 87%; stretches Ge–F"}, {"frequency_cm-1": 538, "symmetry": "Bg", "allowed_in": "Raman", "gruneisen_parameter": 0.19, "slope_cm-1_per_GPa": 3.4, "kinetic_energy_and_motion": "F 92%; stretches Ge–F"}, {"frequency_cm-1": 596, "symmetry": "Bu", "allowed_in": "infrared", "gruneisen_parameter": 0.02, "slope_cm-1_per_GPa": 0.4, "kinetic_energy_and_motion": "F 72%, Ge 28%; stretches Ge–F"}, {"frequency_cm-1": 623, "symmetry": "Au", "allowed_in": "infrared", "gruneisen_parameter": -0.01, "slope_cm-1_per_GPa": -0.1, "kinetic_energy_and_motion": "F 71%, Ge 29%; stretches Ge–F"}, {"frequency_cm-1": 624, "symmetry": "Bg", "allowed_in": "Raman", "gruneisen_parameter": 0.17, "slope_cm-1_per_GPa": 3.5, "kinetic_energy_and_motion": "F 99%; stretches Ge–F"}, {"frequency_cm-1": 626, "symmetry": "Ag", "allowed_in": "Raman", "gruneisen_parameter": 0.18, "slope_cm-1_per_GPa": 3.7, "kinetic_energy_and_motion": "F 100%; stretches Ge–F"}, {"frequency_cm-1": 633, "symmetry": "Bu", "allowed_in": "infrared", "gruneisen_parameter": 0.03, "slope_cm-1_per_GPa": 0.7, "kinetic_energy_and_motion": "F 72%, Ge 28%; stretches Ge–F"}, {"frequency_cm-1": 650, "symmetry": "Au", "allowed_in": "infrared", "gruneisen_parameter": 0.13, "slope_cm-1_per_GPa": 2.9, "kinetic_energy_and_motion": "F 69%, Ge 31%; stretches Ge–F"}], "bulk_modulus_GPa": 30, "percent_change_of_axes_for_1_percent_of_volume": {"a": 0.56, "b": 0.26, "c": 0.27}}, "ground_state": {"method": "r²SCAN+rVV10", "program": "dft", "energy_above_hull_meV_per_atom": 0, "magnetic_order": "none"}, "notes_on_the_results": {"notes": ["A separate calculation of its harmonic spectrum, by frozen waves, found no imaginary mode at its own wavevectors."]}, "run_times": {"this_property": ["r²SCAN+rVV10 relaxation in a fixed cell, 9 runs (22 atoms, 128 k-points): from 14 s (1 step) to 29 s (6 steps) on 16 vCPUs (AMD EPYC), summing to 3.0 min.", "r²SCAN+rVV10 finite-difference Γ-point phonons with their ground state, 2 runs (22 atoms, 32 k-points): 74 to 78 s each on 16 vCPUs (AMD EPYC).", "r²SCAN+rVV10 finite-difference Γ-point phonons with their ground state (22 atoms, 32 k-points): 95 s on 16 vCPUs (AMD EPYC).", "Together these used 1.9 vCPU-hours."]}}